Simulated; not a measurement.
{"formula": "Zr1.333Nb4.667Ni16Ge7", "space_group": "Fm-3m", "property": "random alloy", "of": {"alloy": "(Zr1-xNbx)6Ni16Ge7", "x": 0.778}, "method": {"name": "r²SCAN on a special quasirandom cell of 87 atoms, at 0 K and without the entropy of mixing", "program": "The DFT code, and icet 4.0 for the arrangement", "known_error": "We have no test on such alloys, and in our tests on eight alloys of two metals, the mixing energy missed the measured or fitted one by 17 meV per atom on average, and by 48 in Cu–Au."}, "notes": ["In our tests two codes' mixing energies differed by up to 1.3 meV per atom, which here would be 0.04 eV in the interaction parameter.", "Neither end member was found to have moments, and the cell was calculated without spin.", "The cell holds only 4 Zr atoms, so it is a rough stand-in for a random alloy."], "values": {"mixing_energy_meV_per_atom": -0.7, "interaction_parameter_eV_per_shared_site": -0.018, "formation_energy_eV_per_atom": -0.434, "density_g_per_cm3": 8.97, "volume_Å3_per_atom": 12.78, "volume_above_vegards_law_percent": 0.0}, "structure": {"cell": {"a": 11.402}, "sites": [[{"Zr": 0.222, "Nb": 0.778}, "24e", 0.2955, 0, 0], ["Ni", "32f", 0.1174, 0.1174, 0.1174], ["Ni", "32f", 0.332, 0.332, 0.332], ["Ge", "4a", 0, 0, 0], ["Ge", "24d", 0, 0.25, 0.25]], "relaxed_in": "r²SCAN", "starting_structure": "one between the relaxed Zr6Ni16Ge7 and Nb6Ni16Ge7, both begun in the structure of Zr6Ni16Ge7, which is a calculated one from the Materials Project"}, "ground_state": {"method": "r²SCAN", "program": "dft", "energy_above_hull_meV_per_atom": 1}, "notes_on_the_results": {"notes": ["The mixing energy takes the end members on the cell's own k-points, and would be −0.7 meV per atom with them on their usual meshes. In our tests on small cells of metals, the k-points left errors of up to 4 meV per atom in the mixing energy.", "The structure is the supercell's average, in Zr6Ni16Ge7's symmetry, and the atoms lie up to 0.06 Å from its sites. A learned potential took the relaxation's first steps, and DFT finished it.", "The formation energy is relative to bcc Nb, ω-Zr (lower in r²SCAN than its usual form), ferromagnetic fcc Ni and diamond Ge."]}, "run_times": {"this_property": ["r²SCAN single point, 4 runs (29 atoms): from 17 s (108 k-points, light settings) to 40 s (6×6×6 k-mesh) on 4 vCPUs (AMD EPYC), summing to 1.7 min.", "r²SCAN single point, 11 runs (spin-polarised, light settings): from 12 s (29 atoms, 5×5×5 k-mesh) to 66 s (58 atoms, 54 k-points) on 16 vCPUs (AMD EPYC), summing to 4.8 min.", "r²SCAN relaxation (29 atoms, 5×5×5 k-mesh, 5 steps): 12 s on 16 vCPUs (AMD EPYC).", "r²SCAN single point with band energies (29 atoms, 5×5×5 k-mesh, bands at 29 k-points): 16 s on 16 vCPUs (AMD EPYC).", "The learned potential PET-OMat, first guess at the structure, which DFT may not use (29 atoms): 9 s on 4 vCPUs (AMD EPYC).", "r²SCAN single point, 4 runs (29 atoms): from 15 s (5×5×5 k-mesh, light settings) to 34 s (3×3×3 k-mesh, spin-polarised) on 4 vCPUs (AMD EPYC), summing to 96 s.", "r²SCAN single point, 11 runs: from 12 s (29 atoms, 5×5×5 k-mesh, spin-polarised, light settings) to 7.0 min (87 atoms, 96 k-points) on 16 vCPUs (AMD EPYC), summing to 15 min.", "r²SCAN relaxation, 2 runs: 19 s (29 atoms, 5×5×5 k-mesh, 6 steps) and 5.5 min (87 atoms, 50 k-points, 4 steps) on 16 vCPUs (AMD EPYC).", "r²SCAN single point with band energies (29 atoms, 5×5×5 k-mesh, bands at 29 k-points): 14 s on 16 vCPUs (AMD EPYC).", "The learned potential PET-MAD, relaxations of the shaken end members, with the choice of their supercell (87 atoms): 64 s on 4 vCPUs (AMD EPYC).", "icet and the learned potential PET-MAD, search for a special quasirandom structure, and its relaxation to start DFT from (87 atoms): 48 s on 4 vCPUs (AMD EPYC).", "Together these used 7.5 vCPU-hours.", "Its runs, timed or not, include those on its pure end members."]}}